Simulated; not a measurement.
{"formula": "Mo2CoPt8", "space_group": "C2/m", "property": "plasma frequency and Fermi velocity", "method": {"name": "r²SCAN", "program": "The DFT code and BoltzTraP2 26.3.1", "known_error": "In our tests on 28 metals, its plasma frequencies missed the measured ones by 13% in the median and were mostly too high, most of all in the magnets Fe and FeSn, at 1.7 and 2.6 times the measured."}, "notes": ["BoltzTraP2 interpolated the bands from 7676 irreducible k-points. The sums over the Fermi surface are at 300 K, without spin–orbit coupling. The plasma frequency is Drude's, unscreened. All electrons are taken to have one mean free path λ, which isn't calculated. Correlations that make electrons heavier are left out.", "These are the figures of the magnetic order that is given, and can change much with that order.", "The remaining notes are on the crystal's structure and ground state.", "r²SCAN puts the magnetic metals Cr, Fe and Co too low in energy beside many of their compounds, so one that has been made can seem unstable, most of all where that element is among its competing phases.", "r²SCAN can give a metal moments that are too large, or that the real one lacks, and can choose the wrong order."], "caution": "The crystal's structure or ground state is in some doubt; see the notes after the results.", "values": {"plasma_frequency_eV": 3.62, "rms_fermi_velocity_1e5_m_per_s": 3.01, "resistivity_times_mean_free_path_1e-16_ohm_m2": 12.5, "lowest_plasma_frequency_eV": 3.07, "highest_plasma_frequency_eV": 4.04, "resistivity_times_mean_free_path_along_best_axis_1e-16_ohm_m2": 10.4, "resistivity_times_mean_free_path_along_worst_axis_1e-16_ohm_m2": 15.9, "spin_polarisation_of_current_percent": -1}, "structure": {"cell": {"a": 14.173, "b": 3.87, "c": 6.216, "beta": 104.83}, "sites": [["Mo", "4i", 0.2719, 0, 0.3662], ["Co", "2a", 0, 0, 0], ["Pt", "4i", 0.0939, 0, 0.4537], ["Pt", "4i", 0.1818, 0, 0.9174], ["Pt", "4i", 0.3616, 0, 0.8089], ["Pt", "4i", 0.4519, 0, 0.2664]], "relaxed_in": "r²SCAN", "starting_structure": "a calculated one from the Alexandria database"}, "ground_state": {"method": "r²SCAN", "program": "dft", "energy_above_hull_meV_per_atom": 56, "magnetic_order": "ferromagnetic", "kind_of_order_is_decided_in_this_method": false}, "notes_on_the_results": {"notes": ["The plasma frequency is 4.04 eV along b, 3.70 at 9° from c and 3.07 at 9° from the normal to the bc plane, with a root mean square of 3.62.", "The resistivity times λ is 10.4 × 10⁻¹⁶ Ω m² along b, 12.3 at 8° from c and 15.9 at 8° from the normal to the bc plane, with a harmonic mean of 12.5.", "The mean plasma frequency is 2.56 eV for the majority spin and 2.57 eV for the minority spin, which add in squares. In these sums the two spins have 0.41 and 0.41 states per eV and atom, with root-mean-square velocities of 3.01 and 3.02 × 10⁵ m/s. With one relaxation time, the current's spin polarisation is 1%, in favour of the minority spin.", "The remaining notes are on the crystal's structure and ground state.", "The magnetic order is undecided, since the lowest states are too close to rank with confidence."]}, "run_times": {"this_property": ["r²SCAN single point with band energies, 30 runs (11 atoms, 588 k-points, spin-polarised): from 40 s (bands at 476 k-points) to 3.2 min (bands at 480 k-points) on 16 vCPUs, summing to 47 min.", "BoltzTraP2, band interpolation and Boltzmann transport, 4 runs (11 atoms): from 5 s (16 bands, 352 irreducible k-points) to 32 s (16 bands, 2,740 irreducible k-points) on 4 vCPUs (AMD EPYC), summing to 52 s.", "BoltzTraP2, band interpolation and Boltzmann transport (11 atoms, 16 bands, 7,676 irreducible k-points): 2.5 min on 32 vCPUs (AMD EPYC).", "Together these used 14 vCPU-hours."]}}